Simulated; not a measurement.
{"step": "CoO(tmeda)* → Co(tmeda)* + O*", "abbreviations": {"tmeda": "tetramethylethylenediamine, C6H16N2"}, "face": "Co(0001)", "about": "Part of a network of reactions for the thermal atomic layer deposition of Co on itself. The slab was cut from the crystal at rev-vdW-DF2's lattice (a = 2.478, c = 4.003 Å), and is 6.0 Å thick, with its lowest 50% of atoms held. It's a magnet in rev-vdW-DF2, with up to 1.7 μB on an atom, and the learned potentials that proposed its structures take no spin. In rev-vdW-DF2's tests of this slab with Cl, CO and an adatom, a finer k-mesh than the energies' moved an energy of adsorption by up to 0.02 eV (1.2%), a wider cell (where the site was the same) by 0.01 eV (0.7%), and more held layers by 0.02 eV (0.9%), where the percentages are of those energies' mean size. r²SCAN+rVV10 makes the clean slab a stronger magnet than rev-vdW-DF2 does (1.80 μB an atom against 1.67), and can stand apart on it: counted from CH₄ and H₂, it puts a C atom 0.67 eV higher, against at most 0.13 on the pure metals without spin.", "method": "Plane-wave PAW DFT in our DFT code. rev-vdW-DF2 made the structures and vibrations, from starts that learned potentials proposed, and r²SCAN+rVV10, optB88-vdW and RPBE are single points on those structures. optB88-vdW is close kin to rev-vdW-DF2, so their agreement shows little, and RPBE has no dispersion, so it binds large fragments too weakly. A star marks what is adsorbed. Each fragment is alone in its cell on a clean face, where a film that grows is crowded and rough. Energies are electronic, with no zero-point energy unless they say so. The slab is Co100, with its lowest 50 atoms held, in a cell of 1.33 nm² by 25 Å, with a dipole correction. Its k-mesh is 2×2 shifted for structures and 2×2 shifted for energies, which are extrapolated from a Gaussian smearing of 0.2 eV. Each energy had a search for lower electronic states. rev-vdW-DF2's also tested for a magnet, and the other methods have spin only where it found one. Wavenumbers are with the slab held still, so by the reduced mass the stretch of a bond to one of its atoms is too low, by up to about half where that atom is much the lighter. Reactants and products are each at their lowest found, and apart, from runs that aren't among those timed here. Atoms count as bonded within 1.22 times the sum of their covalent radii plus 0.1 Å, and hollows of different stacking aren't told apart.", "search": "The learned potential PET-MAD began 18 scans and 40 guesses with the bonds half made, and refined the lowest, which it also tried at 24 other places. Another learned potential climbed from 32 copies of the lowest tops. DFT tried 3 of the lowest paths, and a lower one may exist. Moves between sites and conformers are taken to be faster than the step. One calculator jumped between all these structures, which is the likely cause of any warning on its trajectory's energy.", "known_errors": ["Against 15 barriers of small molecules on Ru, Rh, Ir and NiAl, derived from measurements (three are those of functionals that match molecular beams, one of them RPBE), the mean absolute error was 0.41 eV (46% of the mean size) in rev-vdW-DF2, 0.50 (55%) in r²SCAN+rVV10, 0.35 (39%) in optB88-vdW and 0.16 (18%) in RPBE. On average rev-vdW-DF2 put the 7 from the gas 0.56 eV (77%) too low, the 5 splittings on the surface 0.29 eV (31%) too low and the 3 recombinations 0.28 eV (22%) too high. In rev-vdW-DF2, 29 differences between them of over 0.2 eV (0.87 on average) were 58% off, and 86% had the right sign. So rev-vdW-DF2 missed our pass mark (0.2 eV and 25%, with differences under 50% off and 85% right in sign). RPBE met it. Trends between faces are barely tested. No measured case had a halogen, a precursor or a large ligand, or was on Mo or a silicide.", "In all 26 whole reactions that were checked against tabulated enthalpies (of metal halides, carbonyls and RuO₄), all four methods put the way from the gaseous precursor to the film too far uphill, by a mean 1.6 to 1.9 eV a molecule (47% to 57% of the mean size). Their spread doesn't show this error, and how it's shared among the steps is unknown.", "A random 162 steps were searched again on PET-MAD alone, about three times as hard and from another seed. In rev-vdW-DF2 its top was over 0.1 eV lower (about 14% of a typical barrier) in 24, and that much higher in 11. Only 10 of the lower ones were converged saddles that lead to the products, and those were at most 0.5 eV lower.", "As a test of the program alone, VASP made r²SCAN+rVV10 single points on the same structures for 1099 steps of smaller fragments without spin. Its barriers differed from our DFT code's by a mean 0.004 eV (0.6% of their mean size), and by at most 0.03."], "outcome": "The top is a saddle that was converged on DFT's forces, with a negative curvature along its mode. DFT relaxations from its two sides gave the structures before and after it. Those could stop at 0.05 eV/Å, so either may be a shelf and no true minimum.", "top_above_the_reactants_eV": {"rev-vdW-DF2": 0.08, "r²SCAN+rVV10": 0.16, "optB88-vdW": 0.08, "RPBE": 0.12, "range": "0.08 eV, 73% of their mean size (0.08 eV without RPBE)"}, "reaction_energy_eV": {"rev-vdW-DF2": -0.07, "r²SCAN+rVV10": 0.23, "optB88-vdW": -0.06, "RPBE": -0.09, "range": "0.32 eV, 284% of their mean size (0.30 eV without RPBE)", "signs": "differ"}, "rates": {"about": "By transition-state theory, at kT/h over the highest in free energy of the top and the two sides, with no tunnelling, diffusion or count of equivalent paths. Where two fragments meet, a constant is per site, and is to be multiplied by both coverages. The adsorbate's atoms vibrate harmonically on a rigid slab, with imaginary modes and those under 50 cm⁻¹ raised to that, which understates the entropy of what is loosely bound.", "°C": [200, 300, 400], "forward": {"rev-vdW-DF2_zero_point_change_to_the_top_eV": -0.01, "rev-vdW-DF2_prefactor_over_the_top_at_300_°C_per_s": "2.4e+12", "log10_rate_constant_per_s": {"rev-vdW-DF2": [11.6, 11.7, 11.9], "r²SCAN+rVV10": [10.8, 11.1, 11.3], "optB88-vdW": [11.6, 11.8, 11.9], "RPBE": [11.2, 11.4, 11.6], "range": [0.8, 0.7, 0.6], "range_without_RPBE": [0.8, 0.7, 0.6]}}, "backward": {"rev-vdW-DF2_zero_point_change_to_the_top_eV": 0.0, "rev-vdW-DF2_prefactor_over_the_top_at_300_°C_per_s": "1.7e+12", "log10_rate_constant_per_s": {"rev-vdW-DF2": [10.6, 10.9, 11.1], "r²SCAN+rVV10": [12.9, 12.8, 12.7], "optB88-vdW": [10.7, 11.0, 11.2], "RPBE": [10.0, 10.4, 10.7], "range": [2.9, 2.4, 2.0], "range_without_RPBE": [2.3, 1.9, 1.6]}}}, "in_rev-vdW-DF2": {"apart": {"CoO(tmeda)*": "Co to 3 Co; O to 3 Co", "Co(tmeda)*": "Co to 3 Co", "O*": "O to 3 Co"}, "along_the_path": {"before": {"eV_against_the_top_on_the_structures_mesh": -0.05, "parting_Co1–O26_Å": 1.99, "bonded": "Co to 3 Co; O to 3 Co"}, "top": {"eV_against_the_top_on_the_structures_mesh": 0.0, "parting_Co1–O26_Å": 2.29, "bonded": "Co to 3 Co; O to 3 Co"}, "after": {"eV_against_the_top_on_the_structures_mesh": -0.07, "parting_Co1–O26_Å": 2.98, "bonded": "Co to 3 Co; O to 3 Co"}}, "at_the_top": {"bonds_to_the_slab_Å": {"Co1–Co(s)": [2.29, 2.29, 2.41], "O26–Co(s)": [1.91, 1.92, 1.92]}, "own_bonds_Å": {"Co1–N6": 2.19, "C2–N6": 1.48, "N6–C7": 1.48, "N6–C11": 1.48, "C11–C14": 1.51, "Co1–N17": 2.2, "C14–N17": 1.48, "N17–C18": 1.48, "N17–C22": 1.48}, "bader_charge_e": -0.36, "bader_charges_e": {"Co1": 0.53, "C2": 0.29, "N6": -0.95, "C7": 0.29, "C11": 0.31, "C14": 0.31, "N17": -0.96, "C18": 0.29, "C22": 0.29, "O26": -1.0}, "work_function_eV": {"clean": 5.22, "with_it": 3.54}, "d_band_centre_of_the_bonded_atoms_when_clean_eV": -1.39, "moment_of_the_cell_μB": {"clean": 165.6, "with_it": 167.42}, "largest_move_of_a_slab_atom_Å": 0.11, "wavenumbers_cm-1": "17i 50 65 68 77 107 117 161 180 196 199 239 252 266 279 287 291 295 324 366 384 427 433 440 452 467 581 761 786 923 934 989 992 1002 1027 1054 1077 1080 1107 1141 1166 1196 1218 1221 1267 1268 1335 1369 1386 1387 1409 1414 1418 1422 1423 1426 1435 1437 1439 1445 1452 1455 2874 2877 2878 2884 2886 2898 2955 2963 2977 2979 2989 2998 3015 3016 3030 3038", "structure_Å": "Co1 0.00 0.00 1.81; C2 0.87 2.61 3.32; H3 1.89 2.24 3.15; H4 0.85 3.22 4.25; H5 0.58 3.24 2.47; N6 -0.06 1.47 3.44; C7 -1.44 1.99 3.56; H8 -1.53 2.63 4.46; H9 -2.17 1.17 3.60; H10 -1.67 2.59 2.66; C11 0.30 0.70 4.66; H12 1.40 0.62 4.69; H13 -0.01 1.25 5.57; C14 -0.32 -0.68 4.64; H15 -0.08 -1.22 5.58; H16 -1.42 -0.60 4.58; N17 0.13 -1.45 3.46; C18 -0.76 -2.61 3.29; H19 -0.40 -3.24 2.46; H20 -1.78 -2.27 3.06; H21 -0.77 -3.23 4.21; C22 1.52 -1.92 3.64; H23 1.80 -2.53 2.77; H24 1.60 -2.54 4.56; H25 2.22 -1.08 3.70; O26 -2.22 -0.16 1.30; Co(s) -1.05 -0.94 0.00; Co(s) 1.43 -0.87 0.08; Co(s) 0.25 1.37 0.00; Co(s) -3.55 -0.89 0.11; Co(s) -2.26 1.32 0.10"}}, "notes": ["Whatever has over nine atoms other than H is in a wider cell than the rest. Each energy is taken against its own cell's clean slab.", "In r²SCAN+rVV10 the top lies below the reactants or the products, so the barrier is only the rise to the higher of those."], "run_times": ["a search for a fragment's poses with the learned potential PET-MAD (126 atoms): 1,436 s on 16 vCPUs (Intel Xeon).", "a search for a step's saddles with the learned potential PET-MAD (126 atoms): 1,825 s on 16 vCPUs (AMD EPYC).", "rev-vdW-DF2 search for a saddle and its ends in our DFT code, with the learned potential PET-MAD choosing the steps, 2 runs (126 atoms): 2,644 to 2,716 s each on 16 vCPUs (AMD EPYC).", "rev-vdW-DF2 relaxation of a slab in our DFT code (100 atoms): 225 s on 16 vCPUs (AMD EPYC).", "rev-vdW-DF2 single point on a slab in our DFT code, with a search for lower electronic states, 3 runs (100 to 126 atoms): 454 to 685 s each on 16 vCPUs (AMD EPYC, Intel Xeon).", "r²SCAN+rVV10 single point on a slab in our DFT code, with a search for lower electronic states, 2 runs (100 to 126 atoms): 836 to 890 s each on 16 vCPUs (AMD EPYC, Intel Xeon).", "optB88-vdW single point on a slab in our DFT code, with a search for lower electronic states, 2 runs (100 to 126 atoms): 289 to 445 s each on 16 vCPUs (AMD EPYC).", "RPBE single point on a slab in our DFT code, with a search for lower electronic states, 2 runs (100 to 126 atoms): 265 to 297 s each on 16 vCPUs (AMD EPYC).", "searches for saddles and their ends with a learned potential, and not DFT (126 atoms): 20 s on one shared H100.", "rev-vdW-DF2 force constants of an adsorbate by finite differences in our DFT code, 5 runs (126 atoms): 1,838 to 5,481 s each on 16 vCPUs (AMD EPYC, Intel Xeon)."]}